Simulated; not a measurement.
{"property": "how strain changes a point defect's energies", "host": "rock-salt TiN", "formula": "TiN", "defect": "H on a site of N", "symbol": "H_N", "method": "Plane-wave PAW DFT, in a supercell of 128 sites with 6×6×6 k-points, Methfessel–Paxton smearing of 0.2 eV and the defect's own symmetry, at 0 K and without vibrations, dispersion or spin–orbit coupling. It started on that site and was rattled and relaxed, and no other site was searched. PBEsol relaxed the atoms to 0.005 eV/Å without strain, and to 0.01 at each strain of the series. r²SCAN and RPBE each moved the atoms again, without strain. Each method has its own lattice and elastic constants, and its cutoff's middle is 510 eV in PBEsol, 570 eV in r²SCAN and 510 eV in RPBE. Each relaxed cell was searched for lower electronic states of that symmetry. A strained one starts from the unstrained structure and magnetic order, so another form may come lower under strain. Dipoles come from the stress less the perfect supercell's, averaged over the defect's own symmetry.", "known_error": "On about 4×4×4 k-points the main method (PBEsol, or RPBE in Fe, Co and Ni) missed 63 measured volumes of solutes and vacancies in elemental metals by just over 25% of their mean size on average, with every clear sign right, which narrowly fails a mark that was set beforehand. It was worst in iron and for both vacancies that were checked, whose contractions came out about twice the measured ones. No compound was checked. The series' departures from straight lines depend on the k-mesh, and are unsure.", "definitions": "Strain and stress are positive in tension. The conventional cell's a lies along x and its b in the plane of x and y, and tensors are listed as xx, yy, zz, yz, xz and xy. The elastic dipole is minus the formation energy's slope in the strain, with the atoms' chemical potentials fixed. The relaxation volume is that energy's slope in the pressure, where 1 Å³ is 6.24 meV/GPa. It's the crystal's change of volume at a fixed number of sites. An atom's listed neighbours are only its nearest, and may leave out bonds that are over about a tenth longer. Under biaxial strain the crystal is a film on the named plane with a free face, and under uniaxial stress a bar along the named direction with free sides, both by linear elasticity.", "notes": [], "host_crystal": {"space_group": "Fm-3m", "a_b_c_Å": {"PBEsol": [4.204, 4.204, 4.204], "r²SCAN": [4.232, 4.232, 4.232], "RPBE": [4.274, 4.274, 4.274]}, "volume_per_atom_Å3": {"PBEsol": 9.29, "r²SCAN": 9.47, "RPBE": 9.76}, "bulk_modulus_GPa": {"PBEsol": 301, "r²SCAN": 296, "RPBE": 262}, "elastic_constants_in_PBEsol_GPa": {"C11": 644, "C12": 129, "C44": 173}}, "structure_in_PBEsol": {"point_group_within_0.04_Å": "m-3m", "in_words": "One H has 6 Ti at 2.17 Å, and lies on a site of N, which in the perfect crystal has 6 neighbours at a mean 2.10 Å.", "nearest_atoms_Å": ["H 0.00 0.00 0.00", "Ti -2.17 0.00 0.00", "Ti 0.00 0.00 -2.17", "Ti 0.00 2.17 0.00", "Ti 0.00 -2.17 0.00", "Ti 0.00 0.00 2.17", "Ti 2.17 0.00 0.00"]}, "Bader_charges_and_volumes_in_PBEsol": "H -0.76 e and 6.6 Å³; the perfect host's N -1.73 e and 10.8 Å³; the perfect host's Ti +1.73 e and 7.8 Å³", "elastic_dipole_eV": {"PBEsol": [-0.7, -0.7, -0.7, 0.0, 0.0, 0.0], "r²SCAN": [-0.8, -0.8, -0.8, 0.0, 0.0, 0.0], "RPBE": [-0.4, -0.4, -0.4, 0.0, 0.0, 0.0]}, "relaxation_volume_Å3": {"PBEsol": -0.4, "r²SCAN": -0.4, "RPBE": -0.3}, "slopes_of_the_formation_energy": {"meV_per_%_of_biaxial_strain": {"(0 0 1)": {"PBEsol": 11, "r²SCAN": 12, "RPBE": 7}}, "meV_per_%_of_strain_under_uniaxial_stress": {"[1 0 0]": {"PBEsol": 4, "r²SCAN": 5, "RPBE": 3}}}, "agreement_of_the_methods": "Each of the defect's volumes and slopes has 3 methods. Of the 1 that aren't close to zero, they agree on every sign, and their range is a median 46% of the largest size.", "series_in_PBEsol": {"hydrostatic_pressure": {"volume_change_%": [-1.5, 0.0, 1.5], "pressure_GPa": [4.67, 0.0, -4.36], "defect": {"change_in_formation_energy_meV": [-14, 0, 6], "mean_distance_from_H_to_its_6_nearest_Ti_Å": [2.149, 2.165, 2.183]}}, "biaxial_strain_on_(0 0 1)": {"strain_%": [-2.0, -1.0, 0.0, 1.0, 2.0], "stress_GPa": [-16.43, -7.69, 0.0, 6.76, 12.67], "volume_change_per_unit_strain": 1.6, "defect": {"change_in_formation_energy_meV": [-57, -18, 0, 4, -10], "mean_distance_from_H_to_its_6_nearest_Ti_Å": [2.129, 2.147, 2.165, 2.184, 2.203]}}, "uniaxial_stress_along_[1 0 0]": {"strain_%": [-1.0, 0.0, 1.0], "stress_GPa": [-6.35, 0.0, 5.67], "volume_change_per_unit_strain": 0.67, "defect": {"change_in_formation_energy_meV": [-7, 0, 2], "mean_distance_from_H_to_its_6_nearest_Ti_Å": [2.158, 2.165, 2.173]}}}, "run_times": ["PBEsol relaxation, in the DFT code (128 atoms): 29 s on 32 vCPUs (AMD EPYC).", "PBEsol relaxation and search for lower states of the perfect supercell, in the DFT code (128 atoms): 64 s on 32 vCPUs (AMD EPYC).", "PBEsol relaxation and search for lower states, in the DFT code (128 atoms): 831 s on 32 vCPUs (Intel Xeon).", "PBEsol relaxations and searches for lower states under strain of the perfect supercell, in the DFT code, 3 runs (128 atoms): 137 to 483 s each on 32 vCPUs (AMD EPYC).", "PBEsol relaxations and searches for lower states under strain, in the DFT code, 3 runs (128 atoms): 336 to 1,130 s each on 32 vCPUs (AMD EPYC).", "r²SCAN relaxation and search for lower states of the perfect supercell, in the DFT code (128 atoms): 95 s on 32 vCPUs (AMD EPYC).", "r²SCAN relaxation and search for lower states, in the DFT code (128 atoms): 700 s on 32 vCPUs (Intel Xeon).", "RPBE relaxation and search for lower states of the perfect supercell, in the DFT code (128 atoms): 60 s on 32 vCPUs (AMD EPYC).", "RPBE relaxation and search for lower states, in the DFT code (128 atoms): 191 s on 32 vCPUs (AMD EPYC)."]}